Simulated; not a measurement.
{"formula": "HoNiBi", "space_group": "F-43m", "property": "electronic permittivity and Born charges", "method": {"name": "HSE06 perturbation theory, with the ions held, on the structure from r²SCAN", "program": "our DFT code", "known_error": "In our tests of HSE06 on 19 crystals without moments, the electronic permittivity was typically 2% from the measured one, and at worst 35% too low, but no tested crystal had 4f in the core."}, "notes": ["The indices and the reflectance, at normal incidence, hold well below the gap and above the vibrations, and the polarisability is by Clausius and Mossotti's relation.", "The structure's stability wasn't tested in HSE06.", "The values leave out spin–orbit coupling.", "The remaining notes are on the crystal's structure and ground state.", "Ho is calculated as trivalent, with its 4f electrons held in the core, so their moment and levels are left out. Its PAW file is pslibrary's, regenerated with an added f projector that was set by agreement with VASP.", "Without spin–orbit coupling, the gap in r²SCAN of a compound of Pb, Bi or Po can be far wider than the real one, as it is in PbTe and Bi₂Te₃.", "The ground state's values with spin–orbit coupling are our DFT code's without it, plus the changes that VASP finds in r²SCAN, since our DFT code can't add it with our PAW files that hold 4f electrons in the core."], "caution": "Some of these results are doubtful; see the notes after them.", "values": {"electronic_permittivity": 17.7, "refractive_index": 4.21, "principal_refractive_indices": [4.213, 4.213, 4.213], "birefringence": 0.0, "reflectance_below_the_gap": 0.38, "electronic_polarisability_Å3_per_formula_unit": 13.3, "electronic_permittivity_tensor": [[17.7, 0, 0], [0, 17.7, 0], [0, 0, 17.7]], "born_charges_e": [{"site": "Ho", "mean": 2.33}, {"site": "Ni", "mean": -1.9}, {"site": "Bi", "mean": -0.44}]}, "structure": {"cell": {"a": 6.407}, "sites": [["Ho", "4a", 0, 0, 0], ["Ni", "4c", 0.25, 0.25, 0.25], ["Bi", "4b", 0.5, 0.5, 0.5]], "relaxed_in": "r²SCAN", "starting_structure": "a calculated one from the Materials Project"}, "ground_state": {"method": "r²SCAN", "program": "our DFT code", "energy_above_hull_meV_per_atom": 0, "magnetic_order_without_4f_moments": "none"}, "notes_on_the_results": {"notes": ["Where the gap without exact exchange is narrow or closed, as it is here, HSE06's electronic permittivity can be far off.", "The remaining notes are on the crystal's structure and ground state.", "The ground state's band edges weren't searched for again with spin–orbit coupling, so its gap with that may be too wide."]}, "run_times": {"this_property": ["Our DFT code, HSE06 single point (3 atoms, 5×5×5 k-mesh): 16 s on 16 vCPUs (AMD EPYC).", "Our DFT code, HSE06 DFPT permittivity and Born charges with their ground state (3 atoms, 5×5×5 k-mesh, 8×8×8 non-uniform k-mesh for the field's response in a reduced basis, 3×3×3 k-mesh for the exact exchange in that response): 1.8 min on 16 vCPUs (AMD EPYC).", "Together these used 33 vCPU-minutes."]}}